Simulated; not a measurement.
{"formula": "MgZnSe2", "space_group": "I-42d", "property": "Seebeck coefficient against doping and temperature", "of": {"carriers": "electrons"}, "method": {"name": "Boltzmann equation at a constant relaxation time, on HSE06's bands with spin–orbit coupling, as our own script fitted them to its levels and r²SCAN's", "program": "The DFT code and BoltzTraP2 26.3.1"}, "notes": ["BoltzTraP2 interpolated the bands from 107 k-points that symmetry leaves distinct, and misses further points near the edges by about 1 meV.", "Each mass is that of one parabolic band with as many electrons and the same conductivity or Seebeck coefficient.", "The values without an axis are for grains of all orientations side by side.", "While one sign of carrier conducts, the coefficient depends on how the relaxation time changes with energy, and not on its length. The second set of values has scattering in proportion to the density of states, which in doped crystals missed measurements by more, nearly always falling short, and sometimes had the wrong sign.", "The highest power factor is sought among the dopings of 10¹⁷ to 10²¹ per cm³ that give the coefficient the carriers' own sign, and leave the Fermi level within 0.5 eV of the gap.", "Doping only moves the Fermi level in the static crystal's bands, which is crude at 10²¹ per cm³. Phonon drag and polarons are left out, and whether the crystal can be so doped or so heated isn't calculated.", "The remaining notes are on the crystal's structure and ground state.", "The gap in r²SCAN+rVV10 is typically 20 to 30% too narrow, by our tests."], "caution": "Some of these results are doubtful; see the notes after them.", "values": {"net_doping_per_cm3": [1e+18, 1e+19, 1e+20, 1e+21], "seebeck_coefficient_microvolt_per_K": {"300 K": [-272, -106, -27, null], "600 K": [-362, -177, -54, null], "900 K": [-416, -226, -80, null]}, "seebeck_coefficient_with_scattering_by_density_of_states_microvolt_per_K": {"300 K": [-224, -72, -11, null], "600 K": [-310, -131, -24, null], "900 K": [-361, -173, -38, null]}, "seebeck_coefficient_by_axis_microvolt_per_K": {"a": {"300 K": [-272, -106, -27, null], "600 K": [-362, -177, -54, null], "900 K": [-416, -226, -79, null]}, "c": {"300 K": [-272, -106, -27, null], "600 K": [-362, -176, -54, null], "900 K": [-416, -226, -80, null]}}, "conductivity_over_relaxation_time_1e18_per_ohm_m_s": {"300 K": [0.15, 1.5, 12, null], "600 K": [0.15, 1.4, 12, null], "900 K": [0.14, 1.4, 12, null]}, "conductivity_over_relaxation_time_by_axis_1e18_per_ohm_m_s": {"a": {"300 K": [0.15, 1.5, 12, null], "600 K": [0.15, 1.4, 12, null], "900 K": [0.14, 1.4, 12, null]}, "c": {"300 K": [0.16, 1.5, 12, null], "600 K": [0.15, 1.4, 12, null], "900 K": [0.14, 1.4, 12, null]}}, "fermi_level_above_the_conduction_band_bottom_eV": {"300 K": [-0.01, 0.09, 0.39, null], "600 K": [-0.08, 0.06, 0.38, null], "900 K": [-0.18, 0.02, 0.37, null]}, "conductivity_mass_in_electron_masses": {"300 K": [0.18, 0.19, 0.23, null], "600 K": [0.19, 0.2, 0.24, null], "900 K": [0.2, 0.21, 0.24, null]}, "seebeck_mass_in_electron_masses": {"300 K": [0.18, 0.18, 0.19, null], "600 K": [0.18, 0.18, 0.2, null], "900 K": [0.18, 0.18, 0.2, null]}, "highest_power_factor_over_relaxation_time_1e10_W_per_m_K2_s": {"300 K": 1.7, "600 K": 4.7, "900 K": 8.4}, "doping_at_that_power_factor_per_cm3": {"300 K": 7e+18, "600 K": 2e+19, "900 K": 4e+19}, "seebeck_coefficient_at_that_power_factor_microvolt_per_K": {"300 K": -131, "600 K": -137, "900 K": -135}, "gap_of_these_bands_eV": 2.94}, "structure": {"cell": {"a": 5.8, "c": 11.514}, "sites": [["Mg", "4a", 0, 0, 0], ["Zn", "4b", 0, 0, 0.5], ["Se", "8d", 0.2657, 0.25, 0.125]], "relaxed_in": "r²SCAN+rVV10", "starting_structure": "a calculated one from the Alexandria database"}, "ground_state": {"method": "r²SCAN+rVV10", "program": "dft", "energy_above_hull_meV_per_atom": 25, "magnetic_order": "none"}, "notes_on_the_results": {"notes": ["The bands are r²SCAN's, corrected by a fit to HSE06's own levels at 46 k-points. Near the edges the fit misses a point that is left out of it by about 1 meV, on average.", "The bands have a gap of 2.94 eV, against a gap of 2.52 eV in r²SCAN with spin–orbit coupling.", "Within 0.3 eV of their bottom, the conduction bands have minima at Γ (one valley).", "A null Seebeck coefficient at one doping is where the Fermi level would lie over 0.5 eV beyond the gap, which wasn't calculated."], "on_the_method": {"known_error": "In our only tests with gaps over 1 eV in r²SCAN, on three oxides and TiCoSb, whose gaps reach 2.2 eV, it fell short of all 14 measured coefficients, typically by a third."}}, "run_times": {"this_property": ["r²SCAN single point, 2 runs (8 atoms): 7 s (75 k-points) and 12 s (200 k-points) on 4 vCPUs (AMD EPYC).", "r²SCAN single point with band energies, 2 runs (8 atoms, 75 k-points): 9 s (bands at 3 k-points) and 16 s (bands at 49 k-points) on 4 vCPUs (AMD EPYC).", "r²SCAN+SOC single point with band energies, 3 runs (8 atoms, 75 k-points): from 11 s (bands at 23 k-points) to 28 s (bands at 82 k-points) on 16 vCPUs (AMD EPYC), summing to 52 s.", "r²SCAN+SOC single point with band energies, 2 runs (8 atoms, 75 k-points): 16 s (bands at 3 k-points) and 23 s (bands at 5 k-points) on 4 vCPUs (AMD EPYC).", "Gaussian-process model of a hybrid's correction to the bands, 3 runs: 1 s each on 4 vCPUs (Intel Xeon), summing to 3 s.", "HSE06+SOC single point with band energies, 2 runs (8 atoms, 16 k-points, light settings): 3.0 min (bands at 18 k-points) and 3.1 min (bands at 23 k-points) on 16 vCPUs (AMD EPYC).", "BoltzTraP2, band interpolation and Boltzmann transport (8 atoms, 16 bands, 107 irreducible k-points): 9 s on 4 vCPUs (Intel Xeon).", "BoltzTraP2, band interpolation and search for valleys (8 atoms, 16 bands, 107 irreducible k-points): 7 s on 4 vCPUs (Intel Xeon).", "Together these used 2.0 vCPU-hours."]}}